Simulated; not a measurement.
{"material": "amorphous Ta₅₀Ti₂₄La₁₅Nb₁₁ oxide", "nominal_atomic_percent": {"La": 4.64, "Nb": 3.41, "O": 69.04, "Ta": 15.48, "Ti": 7.43}, "how_its_cells_were_made": "The learned potential PET-MAD-S 1.6 cooled 6 melts of about 102 atoms (starting temperature 4100 to 4500 K) at 89 to 98 K/ps, with its pressure corrected to DFT's, to 45% of their starting temperature, and then to 300 K in a few ps. VASP, in r²SCAN+rVV10 without spin, then relaxed each glass's atoms and volume at 0 K. Springs kept the hot anions from pairing. So fast a quench leaves more disorder than a real glass has, and the composition may really crystallise or unmix.", "cell": "Number 4 of 6. One cell's values scatter about the glass's.", "atoms_in_the_cell": {"La": 5, "Nb": 3, "O": 71, "Ta": 16, "Ti": 8}, "structure": {"method": "A learned potential's quench, last relaxed in r²SCAN+rVV10 by our DFT code.", "cubic_cell_side_angstrom": 11.147, "positions_angstrom": {"La": [[9.41, 0.49, 3.93], [5.36, 4.0, 9.14], [0.38, 9.17, 1.57], [7.36, 7.23, 0.86], [8.94, 4.31, 6.7]], "Nb": [[6.61, 10.03, 6.75], [0.73, 9.59, 5.45], [0.75, 9.49, 8.63]], "O": [[3.1, 3.21, 2.23], [5.39, 2.47, 2.88], [7.92, 7.63, 9.51], [0.28, 0.24, 8.57], [4.71, 8.1, 9.76], [1.52, 7.05, 0.35], [7.58, 1.83, 1.42], [3.71, 11.12, 9.65], [2.19, 10.22, 7.23], [0.23, 5.77, 9.68], [4.17, 1.97, 5.7], [1.46, 4.19, 11.1], [8.87, 5.29, 2.42], [2.95, 8.39, 3.14], [10.01, 3.7, 0.53], [9.63, 7.48, 5.14], [4.88, 10.53, 6.27], [9.55, 6.27, 0.05], [11.0, 6.91, 2.23], [4.27, 5.81, 2.1], [4.59, 7.09, 7.21], [10.93, 9.1, 7.04], [0.69, 2.02, 2.98], [5.06, 0.1, 1.01], [2.02, 5.31, 7.27], [2.33, 10.73, 1.82], [10.38, 5.1, 4.63], [4.89, 10.88, 3.48], [3.73, 9.32, 0.31], [6.79, 4.42, 1.43], [8.9, 0.36, 10.34], [1.98, 1.69, 6.75], [9.49, 6.07, 7.88], [10.08, 11.13, 1.74], [7.5, 3.07, 9.41], [5.75, 7.38, 4.63], [10.59, 8.49, 9.48], [1.84, 3.79, 5.05], [6.81, 9.52, 0.11], [0.62, 4.49, 2.29], [3.03, 3.3, 8.53], [3.14, 5.78, 9.69], [10.54, 2.65, 5.61], [6.22, 0.61, 9.69], [3.63, 6.24, 5.03], [1.28, 9.94, 10.54], [8.14, 7.59, 3.12], [1.76, 1.58, 0.08], [9.28, 8.86, 0.77], [10.9, 9.53, 3.9], [7.62, 10.59, 2.46], [10.96, 0.2, 5.87], [7.49, 0.33, 7.4], [6.9, 3.14, 6.33], [6.49, 5.62, 7.64], [6.97, 1.3, 4.31], [5.58, 4.48, 4.3], [2.25, 10.74, 4.67], [5.3, 8.3, 2.25], [0.43, 3.34, 8.16], [7.73, 9.78, 5.16], [9.35, 1.93, 7.84], [7.1, 8.08, 6.87], [7.54, 5.86, 5.37], [4.57, 3.54, 0.1], [1.77, 8.01, 5.68], [2.11, 8.0, 8.63], [9.38, 2.87, 3.26], [6.12, 9.43, 8.54], [6.05, 6.04, 10.12], [4.49, 4.3, 6.63]], "Ta": [[0.21, 3.55, 4.14], [11.12, 1.57, 7.3], [7.84, 7.82, 4.99], [7.89, 1.29, 9.11], [8.59, 3.51, 1.67], [5.79, 2.68, 4.95], [3.97, 9.79, 2.25], [5.62, 5.79, 5.85], [5.32, 10.08, 10.27], [1.6, 4.51, 9.12], [3.14, 0.23, 6.13], [6.22, 7.29, 8.7], [6.25, 0.74, 2.41], [4.94, 4.05, 1.78], [0.13, 5.66, 0.64], [1.53, 2.83, 1.47]], "Ti": [[8.65, 10.5, 0.8], [2.57, 11.09, 11.04], [4.3, 7.14, 3.34], [2.86, 3.49, 6.61], [2.91, 7.46, 10.18], [2.84, 6.85, 6.58], [9.67, 6.91, 9.38], [9.75, 6.46, 3.47]]}}, "density": {"method": "The volume that VASP's r²SCAN+rVV10 gave after the learned potential's quench.", "known_error": "It was 4% from the measured density (root mean square) in 45 oxide glasses and dense films.", "g_per_cm3": 6.46}, "thermal_conductivity": {"method": "Calculated by the harmonic theory of Allen and Feldman, in r²SCAN+rVV10 without spin, by our plane-wave PAW DFT code. That relaxed the cell's atoms again at its volume, to 0.003 eV/Å, and found its force constants by perturbation theory, at 500 eV and Γ. They were interpolated to 4×4×4 wavevectors, with the long-ranged forces of the Born charges. A mode's diffusivity sums its couplings to the others by the heat flux, and we gave that sum's delta function a Gaussian's standard deviation of 1.1 meV, which is four spacings of the lower half of the modes. The modes have Bose–Einstein statistics, and the structure is frozen at every temperature. Anharmonicity, the long free paths of sound waves, any electrons' heat and a film's interfaces are left out.", "known_error": "It usually reads low, and it failed its check on films. For about 55 bulk oxide glasses at room temperature, it gave a median 0.8 of the measured value, and 0.65 to 1.1 for eight in ten. About a quarter of those were measured as diffusivities, which we multiplied by our own heat capacities. For 19 oxide and nitride films the median was 0.8 too, but that range was 0.5 to 1.6, and it predicted the changes between one laboratory's films no better than assuming none. In–Zn and In–Ga–Zn oxides read 0.45 to 0.75, and no oxide of Hf or Zr could be checked. Other temperatures are nearly unchecked, and the cold values can be much lower still, as Si₃N₄'s was at 100 K.", "cautions": ["Some of these results are doubtful; see the notes after them."], "at_300_k_w_per_m_k": 0.682, "along_x_y_and_z_at_300_k_w_per_m_k": [0.684, 0.69, 0.67], "by_temperature_w_per_m_k": {"100 K": 0.336, "150 K": 0.462, "200 K": 0.558, "250 K": 0.629, "300 K": 0.682, "400 K": 0.75, "500 K": 0.79, "600 K": 0.814}, "notes_on_the_results": {"cautions": ["In this cell, some interpolated modes away from Γ are imaginary, and are left out."]}}, "dielectric_response": {"method": "Perturbation theory in r²SCAN+rVV10 by our DFT code, on a shifted 2×2×2 mesh, with the ions' part from the harmonic modes at Γ. One soft mode can dominate that part in a cell.", "known_error": "These weren't themselves checked against measurements. In 356 oxide cells both constants were a median 2% above those of a method in VASP, whose static constant erred by about 25% against measured oxides. That one was 1.6 to 1.8 times too high for five of nine films with much La or Zr, and only 0.4 to 0.6 of the four highest measured constants, those of Nb₂O₅, SrTa₂O₆, LaLuO₃ and a bismuth borate.", "electronic_dielectric_constant": 4.52, "static_dielectric_constant": 21.6, "mean_born_charges_e": {"La": 4.55, "Nb": 6.22, "O": -2.48, "Ta": 6.01, "Ti": 4.79}}, "run_times": ["r²SCAN+rVV10 relaxation, perturbation theory with a field and Allen–Feldman sums in our DFT code (103 atoms): 636 s on 16 vCPUs (AMD EPYC)."]}